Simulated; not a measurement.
{"material": "Au₄Al with Pd on 8 of 16 Au sites and Pb on 1 of 4 Al sites", "family": "alloyed compounds of solder joints and wire bonds", "design": {"compound": "Au4Al", "pad_additive": "Pd", "pad_percent": 50, "solder_additive": "Pb", "solder_percent": 10}, "formula": "Au8Pd8Al3Pb", "started_from": "a measured structure of the plain compound (Büchler and Range, Journal of the Less-Common Metals 161, 347, 1990; Crystallography Open Database 1523317)", "space_group_of_that_start": "P2_13", "method": "r²SCAN, at 0 K, with the cell and atoms relaxed and without spin–orbit coupling", "check_against_measurements": {"summary": "For plain compounds the change of volume passed its check against diffraction, where differences between two missed by 1.6 percentage points (root mean square, 106 crystals), or 2.1 for those of Fe and Co (19). So did an additive's effect on it in alloys without Fe or Co, missing by 0.8 in 10 series. The heat was compared with calorimetry on 52 crystals, and on 11 additions, whose effects it missed by 3.7 kJ for each mole of atoms, against a bar of 2.5, and the energy above rivals is unchecked.", "properties": {"change of volume": {"bar": "missed, with an error in an additive's effect of 1.01 percentage points in alloys with Fe or Co, the only ones that missed, against a bar of 1 and 1.7 for predicting no change", "least_change_taken_as_resolved": "2.2 percentage points"}, "heat of reaction": {"bar": "missed, with an error in a change of 11 kJ for each mole of atoms, against a bar of 8 and 27 for predicting no change", "least_change_taken_as_resolved": "11.1 kJ/mol of atoms"}}}, "warnings": "The compound is in the lowest of the ordered structures that were tried, which isn't always the one that is known, and it may form only when hot or under pressure. Most measured compounds of Cu, Ni, Fe and Co give out more heat than is calculated, so a positive heat needn't mean that one doesn't form. The rivals are the elements and a list of binary compounds, calculated in the same way, with no solid solutions or ternary compounds. Phonons aren't tested.", "volume_change_on_forming_from_the_solid_elements_percent": -3.12, "heat_of_formation_kJ_per_mole_of_atoms": -32.91, "energy_above_its_rivals_kJ_per_mole_of_atoms": 7.98, "rivals_lowest_mixture_by_shares_of_the_atoms": {"Au": 0.367, "Au2Pb": 0.05, "Pd2Al": 0.45, "Pd3Pb": 0.133}, "largest_move_of_an_atom_on_relaxing_angstrom": 0.22, "largest_strain_of_the_cells_shape_percent": 1.6, "passes_the_test_of_stability": false, "test_of_stability": "On relaxing, no atom moves by over 0.6 Å and the cell's shape strains by at most 12%. The crystal also lies at most 5 kJ for each mole of atoms above its rivals, or, if the compound without additives already lies above its own rivals, at most 5 kJ more than that.", "volume_cubic_angstrom_per_atom": 16.401, "density_g_per_cm3": 13.745, "structure_before_relaxing": {"cell_angstrom": [[6.9075, 0.0, 0.0], [0.0, 6.9075, 0.0], [0.0, 0.0, 6.9075]], "symbols": ["Pd", "Pd", "Pd", "Pd", "Au", "Au", "Au", "Au", "Au", "Au", "Au", "Au", "Pd", "Pd", "Pd", "Pd", "Al", "Al", "Al", "Pb"], "fractional_positions": [[0.0673, 0.0673, 0.0673], [0.4327, 0.9327, 0.5673], [0.5673, 0.4327, 0.9327], [0.9327, 0.5673, 0.4327], [0.0375, 0.8672, 0.7007], [0.4625, 0.1328, 0.2007], [0.5375, 0.6328, 0.2993], [0.9625, 0.3672, 0.7993], [0.7007, 0.0375, 0.8672], [0.2007, 0.4625, 0.1328], [0.2993, 0.5375, 0.6328], [0.7993, 0.9625, 0.3672], [0.8672, 0.7007, 0.0375], [0.1328, 0.2007, 0.4625], [0.6328, 0.2993, 0.5375], [0.3672, 0.7993, 0.9625], [0.6903, 0.6903, 0.6903], [0.8097, 0.3097, 0.1903], [0.1903, 0.8097, 0.3097], [0.3097, 0.1903, 0.8097]]}, "structure_after_relaxing": {"cell_angstrom": [[6.8146, 0.023, -0.0032], [0.0231, 6.9939, 0.037], [-0.0033, 0.0371, 6.8829]], "symbols": ["Pd", "Pd", "Pd", "Pd", "Au", "Au", "Au", "Au", "Au", "Au", "Au", "Au", "Pd", "Pd", "Pd", "Pd", "Al", "Al", "Al", "Pb"], "fractional_positions": [[0.05388, 0.07392, 0.06549], [0.4396, 0.91223, 0.54798], [0.57262, 0.43292, 0.94897], [0.93573, 0.57826, 0.44117], [0.04316, 0.85755, 0.70323], [0.45064, 0.13721, 0.21528], [0.55268, 0.62788, 0.29395], [0.94469, 0.38312, 0.80061], [0.70595, 0.02597, 0.86249], [0.19981, 0.46624, 0.1466], [0.30726, 0.54905, 0.62315], [0.79704, 0.95815, 0.35932], [0.87711, 0.6996, 0.04528], [0.10497, 0.19876, 0.44783], [0.6459, 0.2994, 0.5367], [0.36646, 0.79353, 0.96578], [0.68496, 0.6759, 0.70146], [0.82057, 0.32644, 0.20281], [0.18029, 0.82302, 0.29884], [0.31666, 0.18084, 0.79305]]}, "additives_sites": "One ordered arrangement, the lowest that the learned potential PET-MAD found on relaxing candidates. It also gave the starting volume.", "run_times": ["search of arrangements with the learned potential PET-MAD (20 atoms): 109 s on 16 vCPUs (AMD EPYC).", "r²SCAN relaxation of the cell, 2 runs (20 atoms): 548 to 2,030 s each on 16 vCPUs (AMD EPYC, Intel Xeon).", "r²SCAN bands in the DFT code (20 atoms): 176 s on 16 vCPUs (Intel Xeon)."]}